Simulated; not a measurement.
{"series": "Ni(tmeda)Cl2* → Ni(tmeda)Cl* + Cl* (tmeda is tetramethylethylenediamine, C6H16N2), on the clean faces of conductors", "what_changes": "the face", "about": "These values are gathered from the members' own records, and the series may have further members that aren't given here. A pair of members is compared in the methods that have both. The methods disagree on it if two put it in opposite orders, each by more than any stated margin, and it's otherwise too close to tell if one is within that margin. Signs are counted likewise. A percentage is null where the mean size is within the margin. Agreement between methods doesn't show that they're right.", "quantities": [{"quantity": "the reaction's energy, in eV", "methods_and_checks": ["Plane-wave PAW DFT. rev-vdW-DF2 made the structures and vibrations, from starts that learned potentials proposed, and r²SCAN+rVV10, optB88-vdW and RPBE are single points on those structures. optB88-vdW is close kin to rev-vdW-DF2, so their agreement shows little, and RPBE has no dispersion, so it binds large fragments too weakly. A star marks what is adsorbed. Each fragment is alone in its cell on a clean face, where a film that grows is crowded and rough. Energies are electronic, with no zero-point energy unless they say so. Against 9 binding energies of H, O and small molecules on Ru, Rh and Ir, derived from measurements, the mean absolute error was 0.33 eV (29% of the mean size) in rev-vdW-DF2, 0.49 (43%) in r²SCAN+rVV10, 0.33 (29%) in optB88-vdW and 0.29 (25%) in RPBE. In rev-vdW-DF2, all of them were too strong. RPBE's error is mostly that of NH₃ and two alkanes, which it binds too weakly or not at all. In rev-vdW-DF2, 7 differences between them of over 0.2 eV (0.61 on average) were 25% off, and 100% had the right sign. So rev-vdW-DF2 missed our pass mark (0.2 eV and 25%, with differences under 50% off and 85% right in sign). Trends between faces are barely tested. No measured case had a halogen, a precursor or a large ligand, or was on Mo or a compound. In all 26 whole reactions that were checked against tabulated enthalpies (of metal halides, carbonyls and RuO₄), all four methods put the way from the gaseous precursor to the film too far uphill, by a mean 1.6 to 1.9 eV a molecule (47% to 57% of the mean size). Their spread doesn't show this error, and how it's shared among the steps is unknown."], "members": [{"member": "Ni(111)", "note": "Ni(tmeda)Cl2* is taken as it lands from the gas, with no full bond from its Ni to the slab. A form with one may be much lower, and may be the one in which it lands on another face.", "rev-vdW-DF2": -1.12, "r²SCAN+rVV10": -1.07, "optB88-vdW": -1.08, "RPBE": -0.96}, {"member": "NiAl(100)", "rev-vdW-DF2": -0.32, "r²SCAN+rVV10": -0.29, "optB88-vdW": -0.3, "RPBE": -0.42}, {"member": "NiAl(110)", "note": "Ni(tmeda)Cl2* is taken as it lands from the gas, with no full bond from its Ni to the slab. A form with one may be much lower, and may be the one in which it lands on another face.", "rev-vdW-DF2": -0.97, "r²SCAN+rVV10": -0.7, "optB88-vdW": -0.89, "RPBE": -0.56}, {"member": "NiSi(010)", "rev-vdW-DF2": -0.71, "r²SCAN+rVV10": -0.81, "optB88-vdW": -0.71, "RPBE": -0.67}, {"member": "NiSi(111)", "rev-vdW-DF2": -2.36, "r²SCAN+rVV10": -2.27, "optB88-vdW": -2.18, "RPBE": -2.04}, {"member": "NiSi₂(111)", "note": "Ni(tmeda)Cl2* is taken as it lands from the gas, with no full bond from its Ni to the slab. A form with one may be much lower, and may be the one in which it lands on another face.", "rev-vdW-DF2": -1.77, "r²SCAN+rVV10": -1.58, "optB88-vdW": -1.68, "RPBE": -1.41}, {"member": "Ni₂Al₃(10-11)", "rev-vdW-DF2": -0.62, "r²SCAN+rVV10": -0.63, "optB88-vdW": -0.6, "RPBE": -0.83}, {"member": "δ-Ni₂Si(100)", "note": "Ni(tmeda)Cl2* is taken as it lands from the gas, with no full bond from its Ni to the slab. A form with one may be much lower, and may be the one in which it lands on another face.", "rev-vdW-DF2": -1.38, "r²SCAN+rVV10": -1.44, "optB88-vdW": -1.18, "RPBE": -0.93}]}, {"quantity": "the barrier, as the rise from the reactants to the highest of them, the top and the products, in eV"}]}